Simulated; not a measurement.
{"formula": "Ba8Sn2Bi", "space_group": "C2/m", "property": "orbital make-up of the electronic states", "method": {"name": "r²SCAN, with Löwdin's projections of the states", "program": "our DFT code", "known_error": "In our tests on 61 crystals, our DFT code and VASP agreed within 0.05 eV on a centre and 1 point on a share nine times in ten, but another choice of orbitals often changes a share by 10 to 60% of itself, and typically moves a centre by 0.1 eV, or by 0.3 for an early metal's d and 0.7 for a metal's p."}, "notes": ["Our DFT code projects the states on free atoms' orbitals, made orthogonal by Löwdin's method, and our own script averages over energy, so counts and shares are approximate.", "A shell's centre is the mean energy of the middle 80% of its filled states, over all its element's atoms, and its marks are the means around their 10% and 90% points. Its count includes its share of the bonds, so a formally empty shell has one too.", "Energies are from the Fermi level, and states are counted down to −17 eV. A shell may have gaps between its marks, so its centre is a mean and needn't be a level. Weight in a distant band can pull a mark far out, and the centre too.", "Densities of states are of both spins, and are converged to about 5%, except beside narrow peaks and in dips. Those at the Fermi level are averaged over about 0.1 eV, so beside a steep edge they take in its tail.", "The rest of the states lies in shells that aren't named, such as most elements' outer s, or in no orbital, as between the atoms. Most metals' empty p shells aren't projected on, so their neighbours' counts and shares take in part of that weight.", "The empty d shell of Ba is projected on for the shares, and not for the counts.", "The d shell of Ba is wide enough to take in part of the neighbours' states, so its weight at the Fermi level can be too high.", "These states are calculated without spin–orbit coupling, which would split Ba 5p, Bi 6p and Sn 5p."], "caution": "The crystal's structure or ground state is in some doubt; see the notes after the results.", "structure": {"cell": {"a": 23.699, "b": 5.74, "c": 8.127, "beta": 104.76}, "sites": [["Ba", "4i", 0.0944, 0, 0.4426], ["Ba", "4i", 0.1672, 0, 0.9903], ["Ba", "4i", 0.2765, 0, 0.6665], ["Ba", "4i", 0.4618, 0, 0.2003], ["Sn", "4i", 0.3184, 0, 0.2683], ["Bi", "2a", 0, 0, 0]], "relaxed_in": "r²SCAN", "starting_structure": "a calculated one from the Alexandria database"}, "values": {"filled_shells": {"Ba 5p": {"electrons_per_atom": 6.0, "centre_eV": -14.58, "lower_mark_eV": -14.9, "upper_mark_eV": -14.3}, "Sn 5s": {"electrons_per_atom": 1.8, "centre_eV": -6.57, "lower_mark_eV": -6.7, "upper_mark_eV": -6.1}, "Sn 5p": {"electrons_per_atom": 4.4, "centre_eV": -1.21, "lower_mark_eV": -2.0, "upper_mark_eV": -0.6}, "Bi 6s": {"electrons_per_atom": 1.9, "centre_eV": -10.42, "lower_mark_eV": -10.8, "upper_mark_eV": -10.3}, "Bi 6p": {"electrons_per_atom": 4.9, "centre_eV": -1.99, "lower_mark_eV": -2.4, "upper_mark_eV": -1.2}}, "states_at_the_fermi_level_per_eV_per_atom": 0.3, "mean_states_per_eV_per_atom_in_ranges_from_the_fermi_level": {"−1.5 to 0 eV": 0.82, "−0.3 to 0 eV": 0.44, "0 to 0.3 eV": 0.33, "0 to 1.5 eV": 1.18}, "shares_at_the_fermi_level_percent": {"Ba 5d": 80, "Sn 5p": 5, "Bi 6p": 1, "the rest": 14}, "states_at_the_fermi_level_per_eV_per_atom_of_its_element": {"Ba 5d": 0.32, "Sn 5s": 0.007, "Sn 5p": 0.074, "Bi 6s": 0.01, "Bi 6p": 0.034}}, "ground_state": {"method": "r²SCAN", "program": "our DFT code", "energy_above_hull_meV_per_atom": 59, "magnetic_order": "antiferromagnetic"}, "notes_on_the_results": {"notes": ["Within 1.5 eV of the Fermi level the density of states, per eV and atom and averaged over about 0.1 eV, is highest (1.71) at +1.30 eV. Within 1.5 eV of the Fermi level it is lowest (0.30) at the Fermi level.", "The remaining notes are on the crystal's structure and ground state.", "DFT often gives a metal weak moments that the real one lacks, so this one's may not be real."]}, "run_times": {"this_property": ["Our DFT code, r²SCAN single point with density of states, 4 runs (22 atoms, 147 k-points, 720-point k-mesh for the density of states, spin-polarised): 8.4 to 15 min each on 16 vCPUs (AMD EPYC), summing to 48 min.", "Of these, the runs added for the analysis of the shells (methods run: r²SCAN) used 6.4 vCPU-hours.", "Of these, the runs added for the analysis of the Fermi level (methods run: r²SCAN) used 6.3 vCPU-hours.", "A calculation may also rest on runs that weren't added for it."]}}